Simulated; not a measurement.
{"formula": "CdZnSn2Sb4", "space_group": "I-4", "property": "piezoelectric response", "method": {"name": "r²SCAN+rVV10, from the Berry phases and stresses of strained cells, the Born charges and the vibrations at Γ, at 0 K, with the response to a field in r²SCAN", "program": "dft", "known_error": "In our tests of r²SCAN on three crystals like wurtzite, d₃₃ was 2 to 20% from the measured one, and a soft crystal's coefficients, or those whose electrons' and atoms' parts largely cancel, can be much further off."}, "notes": ["The values leave out spin–orbit coupling."], "caution": "Some of these results are doubtful; see the notes after them.", "values": {"largest_longitudinal_e_C_per_m2": null, "largest_longitudinal_d_pC_per_N": null, "largest_shear_d_pC_per_N": null, "size_of_hydrostatic_d_pC_per_N": null, "largest_longitudinal_g_mV_m_per_N": null, "largest_thickness_coupling_k2_percent": null, "largest_shear_thickness_coupling_k2_percent": null, "largest_clamped_film_e31f_C_per_m2": null, "largest_harvesting_figure_GPa": null, "e_C_per_m2": null, "d_pC_per_N": null}, "structure": {"cell": {"a": 6.396, "c": 12.789}, "sites": [["Cd", "2a", 0, 0, 0], ["Zn", "2c", 0, 0.5, 0.25], ["Sn", "2b", 0, 0, 0.5], ["Sn", "2d", 0, 0.5, 0.75], ["Sb", "8g", 0.2356, 0.2611, 0.1294]], "relaxed_in": "r²SCAN+rVV10", "starting_structure": "a calculated one from the Open Quantum Materials Database"}, "ground_state": {"method": "r²SCAN+rVV10", "program": "dft", "energy_above_hull_meV_per_atom": 4, "magnetic_order": "none"}, "notes_on_the_results": {"notes": ["No reliable coefficients were found. A strained cell's Berry phase couldn't be found, as happens where a gap nearly closes.", "Its numbers would have been too unsure to count in any case. In r²SCAN+rVV10 the gap is only 0.06 eV, which is too small for us to rely on the response to a field.", "The remaining notes are on the crystal's structure and ground state.", "In r²SCAN+rVV10, a gap as narrow as this crystal's is often half the real one, or less."]}, "run_times": {"this_property": ["r²SCAN+rVV10 finite-difference Γ-point phonons with their ground state (8 atoms, 128 k-points): 6.8 min on 16 vCPUs (Intel Xeon).", "r²SCAN DFPT permittivity and Born charges with their ground state (8 atoms, 128 k-points, 3,360-point k-mesh for the field's response in a reduced basis): 22 min on 32 vCPUs (AMD EPYC).", "r²SCAN+rVV10 single point with Berry-phase polarisation (8 atoms, 7×7×7 k-mesh): 64 s on 16 vCPUs (AMD EPYC).", "r²SCAN+rVV10 single point with Berry-phase polarisation, stopped by an error, 2 runs (8 atoms, 7×7×7 k-mesh): 1.9 to 3.3 min each on 16 vCPUs.", "Together these used 15 vCPU-hours."]}}